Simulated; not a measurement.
{"formula": "Pd3Pt2Au2", "space_group": "P-1", "property": "magnetic ground state among collinear orders", "method": {"name": "r²SCAN", "program": "dft", "known_error": "On metals with no moment on V to Ni or in an f shell in our tests, it told rightly whether a magnet has a net moment or is an antiferromagnet in 4 of 7, gave moments to 7 of 18 that have no magnetic order, and made weak magnets' moments several times too large. Its competing phases and elements may have used any of our builds. Put on one zero, their energies agreed within 0.13 meV per atom in nine of ten, but about one magnetic run in fifty ended in another state."}, "notes": ["The moments are spins alone, and a site's is that within a sphere whose radius is about 0.4 of its atom's shortest bond.", "A label such as Pd1 counts that element's sites, in the structure's order.", "The values with spin–orbit coupling rest on a further run, with no atom moved and the spins started along c. All the others leave it out."], "caution": "Some of these results are doubtful; see the notes after them.", "structure": {"cell": {"a": 4.838, "b": 4.866, "c": 4.912, "alpha": 99.59, "beta": 99.15, "gamma": 100.16}, "sites": [["Pd", "1a", 0, 0, 0], ["Pd", "2i", 0.4329, 0.8598, 0.7158], ["Pt", "2i", 0.2834, 0.5714, 0.134], ["Au", "2i", 0.1466, 0.2869, 0.5715]], "relaxed_in": "r²SCAN", "starting_structure": "a calculated one from the Alexandria database"}, "values": {"magnetic_order": "ferromagnetic", "kind_of_order_is_decided_in_this_method": false, "net_moment_μB_per_formula_unit": 1.03, "magnetisation_T": 0.11, "site_moments_μB": {"Pd1": 0.18, "Pd2": 0.18, "Pt": 0.24, "Au": 0.03}, "spin_polarisation_at_fermi_level_percent": -33, "with_spin_orbit": {"sizes_of_spin_moments_μB": {"Pd": 0.0, "Pt": 0.0}, "net_spin_moment_μB_per_formula_unit": 0.0}, "without_it_on_the_same_k_points": {"sizes_of_spin_moments_μB": {"Pd": 0.16, "Pt": 0.21}, "net_spin_moment_μB_per_formula_unit": 0.9}, "list_of_orders": [{"order": "parallel spins", "energy_meV_per_magnetic_atom": 0}, {"order": "no moments", "energy_meV_per_magnetic_atom": 1.9}]}, "ground_state": {"method": "r²SCAN", "program": "dft", "energy_above_hull_meV_per_atom": 63}, "notes_on_the_results": {"notes": ["By their coarse meshes of k-points, the list's energies can be several meV off.", "The polarisation is averaged over about 0.1 eV, and is negative since it favours the minority spin.", "The magnetic order is undecided, since the lowest states are too close to rank with confidence. One of them has no moments, and the values are for another. DFT often gives a metal weak moments that the real one lacks, so this one's may not be real.", "This is the lowest state found from seven collinear starts. The list's distances and energies, per Pd or Pt atom, are from rougher runs with fewer k-points, on the structure relaxed from parallel spins. With the two compared states relaxed and with the full k-points, the best other state lies 1.0 meV per Pd or Pt atom higher.", "Its states at the Fermi level have no value with spin–orbit coupling, since the ground state and the further runs with it and without it don't all have the same net moment, which may or may not be the coupling's doing.", "The moments vanish in a run with spin–orbit coupling, so the magnetic order that is given may exist only without it."]}}